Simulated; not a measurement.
{"formula": "MgMnCl4", "space_group": "R-3m", "property": "Bader charges", "method": {"name": "r²SCAN+U+rVV10 (U = 1.7 eV on Mn), with Bader's analysis of the density", "program": "our DFT code", "known_error": "In our tests on over 100 crystals, our DFT code's and VASP's mean charges of an element differed by 0.01 e in the median, and by about 0.3 e at most, in perchlorates, where our DFT code's match a calculation with all the electrons."}, "notes": ["Sites are numbered by element in the order of the structure's list, and are given only where an element's atoms differ by 0.05 e or more.", "A Bader charge is not an oxidation state: in a salt it's usually smaller, and in an alloy it also counts how the atoms share the space.", "Our own script averages the atoms' charges, and gives any maximum of the density on a bond between two like atoms of a non-metal or metalloid to those atoms.", "The remaining notes are on the crystal's structure and ground state.", "In our tests on five chlorides and bromides, the gap in r²SCAN with a U was up to 1.5 eV too narrow.", "r²SCAN+U+rVV10 can choose the wrong magnetic order, or give one to a crystal that really has none."], "caution": "The crystal's structure or ground state is in some doubt; see the notes after the results.", "structure": {"cell": {"a": 3.657, "c": 34.964}, "sites": [["Mg", "3a", 0, 0, 0], ["Mn", "3b", 0, 0, 0.5], ["Cl", "6c", 0, 0, 0.1264], ["Cl", "6c", 0, 0, 0.2946]], "relaxed_in": "r²SCAN+U+rVV10 (U = 1.7 eV on Mn)", "starting_structure": "a calculated one, made by putting other elements into a structure from the Materials Project or the Crystallography Open Database and relaxing it with the learned potential PET-OMat"}, "values": {"mean_charges_e": {"Mg": 1.74, "Mn": 1.45, "Cl": -0.8}, "charges_of_unlike_sites_e": {"Cl1": -0.72, "Cl2": -0.87}, "mean_basin_volumes_Å3": {"Mg": 5.5, "Mn": 11.1, "Cl": 29.5}}, "ground_state": {"method": "r²SCAN+U+rVV10", "program": "our DFT code", "energy_above_hull_meV_per_atom": 1, "magnetic_order": "ferromagnetic", "kind_of_order_is_decided_in_this_method": false}, "notes_on_the_results": {"notes": ["The remaining notes are on the crystal's structure and ground state.", "The magnetic order is undecided, since the lowest states are too close to rank with confidence."]}, "run_times": {"this_property": ["Our DFT code, r²SCAN+U+rVV10 single point with Bader charges (6 atoms, 338 k-points, spin-polarised): 42 s on 4 vCPUs (Intel Xeon)."]}}